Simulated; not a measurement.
{"material": "amorphous SiO₂/largely crystalline HfO₂ with an oxide layer of Li, at 10.9×10¹⁴ cations/cm²", "family": "thinner and thicker dipole layers between amorphous silica and largely crystalline hafnia", "design": {"dopant": "Li", "codopant": null, "share": 50, "cations": 12}, "added_cations_1e14_per_cm2": {"Li": 10.88}, "method": "Learned potentials made this structure. NEP89 quenched the two films, and PET-MAD relaxed them, and then, with every mass set to 25 u, melted the middle of the stack at 5000 K, held it at 3200 K for 4.5 ps, cooled it to 1400 K in 9 ps and then to 100 K, and relaxed it. r²SCAN at 500 eV (PAW, Γ point, dipole correction) then relaxed it for up to 12 steps, towards 0.12 eV/Å. Atoms tagged 0 stayed where the potentials put them, and those tagged 2 moved as one body. The undoped stacks' and crystalline oxides' values were calculated beforehand in the DFT code, with the same PAW files. A threshold shift is the vacuum step of a blank, which is the same stack with a layer of HfO₂, less this stack's. The blank's layer has as many cations as this one. What HSE06 adds to the blank is taken from a blank with eight. No cell was tested for whether bonds still join the silica to the hafnia.", "check_against_measurements": "At this dose the method failed its check. With La, Al and Y, mean shifts from the blank were 0.37 V off, where predicting no shift gives 0.29, though the three came out in the measured order. From the stack with no layer, which wasn't the check's zero, they were 0.20 V off. The measured values were interpolated or scaled from other doses, and the other elements and quantities are unchecked at this one. No measured shift was compared for Li.", "limits": "There is no silicon channel, gate metal or fixed charge, and the layer was put at the interface by hand. The potentials have no explicit long-range electrostatics. PET-MAD's energies favour large dipoles more than r²SCAN's do, so it probably exaggerates differences between layers. The slab's free faces can set its gap. The melt's height is fixed by an assumed volume for each oxide, which the added thickness mostly repeats.", "note": "This is one small glass. Its step scatters from glass to glass by 0.6 to 1.2 V, depending on the layer, so only the mean of many is a prediction. A state's shares are as the DFT code divides it among the atoms, and another division would give other shares.", "zero_of_the_shifts": "The blank only adds HfO₂ to HfO₂, which should shift nothing, yet its vacuum step lies 0.41 ± 0.05 V from that of the stack with no layer, for an unknown cause. So the zero of these shifts is unsure by about that much, and those from the blank were mostly more negative than the measured ones.", "threshold_shift_of_all_cells_V": {"mean": -1.073, "standard_error": 0.085, "cells": 125, "mean_from_the_stack_with_no_layer": -0.671}, "r2SCAN": {"vacuum_step_hafnia_less_silica_eV": 0.495, "slab_gap_eV": 3.778, "highest_filled_state_shares": {"Si": 0.0, "O": 0.95, "Hf": 0.05, "Li": 0.0}, "lowest_empty_state_shares": {"Si": 0.35, "O": 0.61, "Hf": 0.0, "Li": 0.04}, "threshold_shift_V": -2.215, "largest_force_left_eV_per_angstrom": 0.226, "dopants": {"Li": {"effective_coordination_number": 3.22, "oxygen_bond_angstrom": 1.974, "share_of_its_oxygens_on_Si": 0.72, "share_of_its_oxygens_on_Hf": 0.53}}, "Si_O_Si_bridges": 38, "oxygens_on_one_Si": 20, "O_O_bonds": 0}, "structure_from_the_learned_potentials": {"cell_angstrom": [10.5, 10.5, 28.0], "elements": "Si O O Si Si O O O O Si O O O Si O Si O Si O O O O Si O Si Si Si Si O O Si O O O Si Si Si Si O O O O Si O O O Si O O O O O O O O Si O O O O O O O O O Si O Si O Si O Si O O O Hf O O Hf O Hf Hf Hf O O Hf Hf O Hf O O O Hf O Hf O O O O O Hf Hf O O Hf O Hf O O O O O O Hf Hf O O Hf O O O O O Hf O Hf O O O Hf O Hf O O O Hf Hf O O Hf O O O O Li Li Li Li Li Li Li O O O Li Li Li Li O O O Li", "tags": "011110101110101011011100011100110011010010000101001111111101111000100001212211212121211222211211112122212211112111122122121122222212211212112121111111111111111111", "positions_angstrom": [[6.169, 8.598, 8.586], [0.206, 3.994, 12.105], [9.751, 3.187, 9.75], [9.414, 3.631, 11.316], [9.302, 6.609, 14.789], [3.147, 6.063, 6.827], [5.418, 4.223, 15.439], [7.966, 6.501, 6.084], [5.478, 8.057, 9.915], [8.03, 6.406, 11.902], [10.416, 5.671, 18.038], [3.481, 0.656, 8.247], [2.497, 5.097, 13.062], [1.668, 5.991, 7.517], [8.529, 7.591, 10.92], [1.436, 3.488, 6.218], [4.3, 0.514, 13.172], [3.218, 1.717, 13.212], [7.749, 8.847, 8.777], [0.353, 6.697, 14.281], [5.032, 1.269, 10.258], [8.399, 4.973, 11.23], [9.06, 3.06, 6.564], [9.16, 4.525, 7.208], [2.323, 1.757, 8.434], [1.632, 6.918, 15.294], [2.569, 6.62, 12.662], [1.553, 7.848, 10.124], [2.502, 4.258, 5.205], [5.231, 5.897, 5.427], [9.03, 7.96, 9.447], [2.006, 5.403, 15.76], [0.892, 1.212, 8.956], [1.892, 6.64, 8.997], [5.295, 7.589, 11.466], [0.726, 0.585, 13.453], [6.396, 6.218, 6.571], [5.639, 10.102, 13.455], [6.425, 4.864, 7.508], [9.197, 1.808, 7.597], [9.101, 5.155, 15.401], [5.918, 7.503, 7.426], [6.14, 3.351, 6.931], [2.119, 2.193, 6.882], [5.834, 2.175, 8.001], [2.907, 2.766, 9.582], [3.899, 4.96, 5.854], [5.448, 8.894, 12.36], [10.445, 3.09, 5.623], [4.702, 3.563, 6.182], [5.596, 9.485, 14.922], [3.714, 2.787, 12.074], [0.027, 8.536, 9.678], [9.131, 7.948, 15.64], [1.387, 7.096, 11.589], [4.284, 2.792, 10.545], [2.71, 7.471, 14.14], [8.971, 0.592, 9.78], [7.493, 2.953, 6.048], [5.202, 3.965, 10.194], [3.901, 6.92, 11.777], [2.489, 9.093, 10.244], [1.936, 0.986, 12.415], [9.209, 6.753, 8.415], [0.376, 6.528, 6.596], [5.028, 0.92, 8.665], [8.448, 6.764, 13.391], [9.854, 1.72, 9.079], [5.696, 10.062, 8.165], [9.309, 6.097, 6.966], [1.32, 4.409, 7.578], [6.338, 2.909, 15.577], [7.311, 10.086, 20.978], [0.139, 0.243, 17.212], [2.057, 2.35, 22.743], [5.561, 3.721, 21.268], [8.635, 0.019, 15.1], [7.766, 0.539, 17.77], [3.813, 6.305, 22.371], [6.939, 0.381, 12.88], [2.061, 3.72, 21.27], [5.687, 10.214, 16.947], [9.06, 8.972, 21.27], [5.595, 8.831, 19.175], [5.564, 5.16, 22.794], [9.033, 4.435, 17.272], [0.623, 7.529, 18.586], [7.309, 7.56, 20.786], [0.313, 6.307, 22.371], [0.308, 7.559, 20.786], [9.061, 7.601, 22.744], [4.44, 6.618, 16.793], [8.954, 9.677, 16.835], [5.562, 10.41, 22.793], [1.794, 4.675, 17.655], [3.997, 9.192, 17.131], [7.53, 5.798, 17.645], [8.887, 3.298, 19.03], [2.058, 7.6, 22.746], [1.358, 10.378, 14.749], [2.06, 8.971, 21.272], [7.312, 6.306, 22.37], [3.806, 7.559, 20.787], [5.581, 3.55, 19.104], [0.311, 1.057, 22.368], [0.311, 10.084, 20.98], [1.2, 1.502, 16.053], [1.316, 7.826, 16.608], [2.089, 8.82, 19.125], [1.993, 3.346, 19.2], [0.307, 2.308, 20.784], [7.185, 3.299, 16.999], [10.026, 10.371, 12.656], [7.131, 2.129, 18.729], [7.149, 7.509, 18.683], [9.061, 10.41, 22.794], [3.804, 2.308, 20.784], [5.481, 5.051, 17.411], [0.312, 4.836, 20.981], [2.062, 10.409, 22.794], [2.66, 1.283, 17.387], [5.558, 2.351, 22.739], [2.304, 6.281, 18.738], [3.936, 7.662, 18.533], [2.064, 5.158, 22.795], [3.811, 1.057, 22.369], [9.058, 2.351, 22.74], [3.811, 4.835, 20.98], [5.558, 7.601, 22.742], [9.061, 3.722, 21.268], [5.334, 1.045, 18.546], [7.312, 1.058, 22.367], [3.81, 10.084, 20.98], [9.19, 8.392, 18.786], [3.703, 3.946, 17.411], [5.56, 8.972, 21.269], [3.775, 2.352, 18.648], [7.306, 2.311, 20.783], [0.013, 1.913, 14.174], [8.504, 1.425, 13.687], [9.062, 5.16, 22.794], [7.054, 8.699, 17.082], [7.312, 4.837, 20.978], [5.473, 6.322, 19.034], [3.289, 10.11, 11.473], [3.475, 4.343, 14.723], [6.606, 4.882, 10.387], [0.226, 2.283, 18.912], [1.964, 4.011, 11.65], [9.4, 9.114, 14.01], [4.318, 8.072, 15.481], [7.492, 2.863, 14.476], [8.507, 2.423, 11.882], [6.413, 6.429, 11.731], [7.526, 1.03, 11.086], [0.791, 4.528, 13.79], [2.265, 9.871, 17.514], [8.003, 0.202, 8.238], [2.748, 2.378, 14.581], [5.65, 1.493, 15.863], [0.351, 3.236, 16.912], [10.462, 10.191, 10.785]]}, "structure_after_r2SCAN": {"cell_angstrom": [10.5, 10.5, 28.0], "elements": "Si O O Si Si O O O O Si O O O Si O Si O Si O O O O Si O Si Si Si Si O O Si O O O Si Si Si Si O O O O Si O O O Si O O O O O O O O Si O O O O O O O O O Si O Si O Si O Si O O O Hf O O Hf O Hf Hf Hf O O Hf Hf O Hf O O O Hf O Hf O O O O O Hf Hf O O Hf O Hf O O O O O O Hf Hf O O Hf O O O O O Hf O Hf O O O Hf O Hf O O O Hf Hf O O Hf O O O O Li Li Li Li Li Li Li O O O Li Li Li Li O O O Li", "tags": "011110101110101011011100011100110011010010000101001111111101111000100001212211212121211222211211112122212211112111122122121122222212211212112121111111111111111111", "positions_angstrom": [[6.169, 8.598, 8.586], [0.107, 3.871, 12.162], [9.704, 3.177, 9.772], [9.311, 3.564, 11.348], [9.272, 6.602, 14.74], [3.147, 6.063, 6.827], [5.312, 4.146, 15.338], [7.966, 6.501, 6.084], [5.511, 8.008, 9.909], [7.959, 6.408, 11.912], [10.306, 5.632, 17.908], [3.481, 0.656, 8.247], [2.433, 5.016, 12.994], [1.668, 5.991, 7.517], [8.446, 7.511, 10.861], [1.436, 3.488, 6.218], [4.272, 0.567, 13.192], [3.019, 1.581, 13.186], [7.749, 8.847, 8.777], [0.318, 6.596, 14.238], [5.031, 1.249, 10.257], [8.274, 4.893, 11.45], [9.06, 3.06, 6.564], [9.16, 4.525, 7.208], [2.323, 1.757, 8.434], [1.607, 6.843, 15.225], [2.52, 6.536, 12.593], [1.533, 7.839, 10.114], [2.502, 4.258, 5.205], [5.231, 5.897, 5.427], [9.007, 7.944, 9.441], [1.95, 5.32, 15.678], [0.892, 1.212, 8.956], [1.892, 6.64, 8.997], [5.185, 7.534, 11.424], [0.568, 0.293, 13.541], [6.396, 6.218, 6.571], [5.518, 10.028, 13.376], [6.425, 4.864, 7.508], [9.197, 1.808, 7.597], [8.961, 5.137, 15.284], [5.918, 7.503, 7.426], [6.14, 3.351, 6.931], [2.119, 2.193, 6.882], [5.834, 2.175, 8.001], [2.989, 2.822, 9.479], [3.899, 4.96, 5.854], [5.062, 8.895, 12.262], [10.445, 3.09, 5.623], [4.702, 3.563, 6.182], [5.544, 9.365, 14.814], [3.395, 2.617, 11.979], [-0.006, 8.526, 9.712], [9.106, 7.928, 15.61], [1.334, 7.081, 11.568], [4.244, 2.739, 10.592], [2.677, 7.39, 14.055], [8.982, 0.566, 9.764], [7.493, 2.953, 6.048], [5.263, 3.892, 10.557], [3.831, 6.752, 11.645], [2.507, 9.05, 10.203], [1.797, 0.673, 12.498], [9.209, 6.753, 8.415], [0.376, 6.528, 6.596], [5.028, 0.92, 8.665], [8.422, 6.906, 13.358], [9.854, 1.72, 9.079], [5.696, 10.062, 8.165], [9.309, 6.097, 6.966], [1.32, 4.409, 7.578], [6.216, 2.817, 15.463], [7.212, 10.005, 20.862], [-0.057, 0.31, 17.203], [1.958, 2.269, 22.628], [5.463, 3.641, 21.153], [8.32, -0.014, 15.113], [7.62, 0.417, 17.758], [3.714, 6.224, 22.255], [6.894, 0.14, 12.751], [1.962, 3.639, 21.155], [5.611, 10.129, 16.884], [8.962, 8.891, 21.155], [5.499, 8.761, 19.05], [5.465, 5.079, 22.679], [8.935, 4.377, 17.164], [0.52, 7.458, 18.513], [7.211, 7.479, 20.671], [0.214, 6.226, 22.255], [0.209, 7.478, 20.671], [8.962, 7.52, 22.628], [4.298, 6.529, 16.693], [8.852, 9.631, 16.808], [5.464, 10.329, 22.678], [1.698, 4.616, 17.584], [3.926, 9.105, 17.003], [7.414, 5.696, 17.559], [8.786, 3.234, 18.909], [1.959, 7.519, 22.63], [1.261, 10.222, 14.868], [1.961, 8.89, 21.157], [7.214, 6.226, 22.254], [3.707, 7.478, 20.672], [5.491, 3.481, 18.975], [0.212, 0.976, 22.253], [0.212, 10.003, 20.865], [1.082, 1.466, 16.031], [1.302, 7.756, 16.533], [1.994, 8.751, 19.0], [1.88, 3.26, 19.081], [0.208, 2.227, 20.669], [7.149, 3.168, 16.827], [9.848, 10.107, 12.744], [7.028, 2.069, 18.622], [7.046, 7.424, 18.575], [8.962, 10.329, 22.679], [3.706, 2.227, 20.669], [5.359, 4.984, 17.317], [0.214, 4.755, 20.866], [1.963, 10.328, 22.679], [2.553, 1.174, 17.301], [5.46, 2.27, 22.624], [2.186, 6.204, 18.676], [3.818, 7.6, 18.427], [1.965, 5.078, 22.68], [3.713, 0.976, 22.253], [8.959, 2.27, 22.624], [3.712, 4.754, 20.865], [5.46, 7.52, 22.627], [8.962, 3.641, 21.153], [5.228, 0.981, 18.446], [7.213, 0.977, 22.252], [3.712, 10.003, 20.865], [9.083, 8.34, 18.708], [3.593, 3.855, 17.303], [5.462, 8.891, 21.154], [3.664, 2.263, 18.538], [7.208, 2.23, 20.668], [-0.145, 1.682, 14.148], [8.378, 1.298, 13.634], [8.963, 5.079, 22.679], [6.964, 8.589, 16.971], [7.213, 4.756, 20.863], [5.354, 6.253, 18.922], [3.262, 9.874, 11.588], [3.357, 4.241, 14.709], [6.313, 4.352, 11.901], [0.086, 2.128, 18.802], [1.848, 3.9, 11.656], [8.611, 8.975, 13.922], [4.294, 7.984, 15.4], [7.244, 2.762, 14.233], [8.394, 2.323, 11.826], [6.336, 6.486, 11.918], [7.402, 0.974, 10.996], [0.739, 4.523, 13.792], [2.146, 9.667, 17.179], [8.058, 0.164, 8.194], [2.549, 2.31, 14.52], [5.524, 1.414, 15.789], [0.245, 3.215, 16.786], [10.287, 10.119, 10.886]]}, "run_times": ["melt and quench of 2 cells with the learned potential PET-MAD, 64 runs (162 atoms): 2,382 to 5,534 s each on 4 vCPUs (AMD EPYC, Intel Xeon).", "r²SCAN relaxation, 125 runs (162 atoms): 84 to 815 s each on 16 vCPUs (AMD EPYC, Intel Xeon).", "HSE06 single point, 4 runs (162 atoms): 413 to 590 s each on 16 vCPUs (AMD EPYC)."]}